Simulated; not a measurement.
{"formula": "TiRuAs", "space_group": "P-62m", "property": "orbital make-up of the electronic states", "method": {"name": "r²SCAN, with Löwdin's projections of the states", "program": "our DFT code", "known_error": "In our tests on 61 crystals, our DFT code and VASP agreed within 0.05 eV on a centre and 1 point on a share nine times in ten, but another choice of orbitals often changes a share by 10 to 60% of itself, and typically moves a centre by 0.1 eV, or by 0.3 for an early metal's d and 0.7 for a metal's p."}, "notes": ["Our DFT code projects the states on free atoms' orbitals, made orthogonal by Löwdin's method, and our own script averages over energy, so counts and shares are approximate.", "A shell's centre is the mean energy of the middle 80% of its filled states, over all its element's atoms, and its marks are the means around their 10% and 90% points. Its count includes its share of the bonds, so a formally empty shell has one too.", "Energies are from the Fermi level, and states are counted down to −12 eV, or −17 for Ti 3d, As 4s and As 4p. A shell may have gaps between its marks, so its centre is a mean and needn't be a level. Weight in a distant band can pull a mark far out, and the centre too.", "Densities of states are of both spins, and are converged to about 5%, except beside narrow peaks and in dips. Those at the Fermi level are averaged over about 0.1 eV, so beside a steep edge they take in its tail.", "The rest of the states lies in shells that aren't named, such as most elements' outer s, or in no orbital, as between the atoms. Most metals' empty p shells aren't projected on, so their neighbours' counts and shares take in part of that weight."], "caution": "The crystal's structure or ground state is in some doubt; see the notes after the results.", "structure": {"cell": {"a": 6.404, "c": 3.776}, "sites": [["Ti", "3f", 0.4187, 0, 0], ["Ru", "3g", 0.7507, 0, 0.5], ["As", "1a", 0, 0, 0], ["As", "2d", "1/3", "2/3", 0.5]], "relaxed_in": "r²SCAN", "starting_structure": "a calculated one from the Open Quantum Materials Database"}, "values": {"filled_shells": {"Ti 3d": {"electrons_per_atom": 2.9, "centre_eV": -2.3, "lower_mark_eV": -5.9, "upper_mark_eV": -0.3}, "Ru 4d": {"electrons_per_atom": 7.3, "centre_eV": -2.89, "lower_mark_eV": -5.7, "upper_mark_eV": -1.0}, "As 4s": {"electrons_per_atom": 1.5, "centre_eV": -12.76, "lower_mark_eV": -13.4, "upper_mark_eV": -9.7}, "As 4p": {"electrons_per_atom": 3.6, "centre_eV": -5.07, "lower_mark_eV": -6.8, "upper_mark_eV": -2.1}}, "states_at_the_fermi_level_per_eV_per_atom": 0.95, "mean_states_per_eV_per_atom_in_ranges_from_the_fermi_level": {"−1.5 to 0 eV": 0.62, "−0.3 to 0 eV": 0.67, "0 to 0.3 eV": 0.51, "0 to 1.5 eV": 1.01}, "shares_at_the_fermi_level_percent": {"Ti 3d": 57, "Ru 4d": 32, "As 4p": 6, "As 4s": 1, "the rest": 4}, "states_at_the_fermi_level_per_eV_per_atom_of_its_element": {"Ti 3d": 1.61, "Ru 4d": 0.91, "As 4s": 0.023, "As 4p": 0.18}}, "ground_state": {"method": "r²SCAN", "program": "our DFT code", "energy_above_hull_meV_per_atom": 35, "magnetic_order": "none"}, "notes_on_the_results": {"notes": ["Within 1.5 eV of the Fermi level the density of states, per eV and atom and averaged over about 0.1 eV, is highest (1.45) at the upper end of that range. Within 1.5 eV of the Fermi level it is lowest (0.31) at +0.25 eV.", "The remaining notes are on the crystal's structure and ground state.", "Another structure of this formula, one from the Materials Project in space group Ima2, lies 15 meV per atom below the crystal."]}, "run_times": {"this_property": ["Our DFT code, r²SCAN single point with density of states (9 atoms, 490 k-points, 2,448-point k-mesh for the density of states): 24 s on 16 vCPUs (AMD EPYC)."]}}